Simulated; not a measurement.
{"material": "perovskite SrTiO₃ with 1 La for Sr and 1 Ga for Ti in 8 formula units, with its cations in a quasi-random order, stress-free", "wanted": "its permittivity, soft modes and gap, as a capacitor's dielectric", "series": ["perovskite SrTiO₃ with 1 La for Sr and 1 M for Ti in 8 formula units, with its cations in a quasi-random order, stress-free: M changes", "perovskite SrTiO₃ with 1 La for Sr in 8 formula units, made neutral, with its cations in a quasi-random order, stress-free: what makes it neutral changes", "perovskite SrTiO₃ with n times 1 La for Sr and 1 Ga for Ti, with its cations in a quasi-random order, stress-free: the share changes", "perovskite ATiO₃ with 1 La for A and 1 Ga for Ti in 8 formula units, with its cations in a quasi-random order, stress-free: A changes"], "method": "Plane-wave PAW DFT in VASP 6.6.1 (a patched build, r10), at 0 K and without spin, in a neutral periodic cell, Sr₇LaTi₇GaO₂₄. It has a cutoff of 600 eV, mostly the GW potentials, a correction for Pulay stress, and 8 k-points, moved a quarter of a step off Γ. Its cations' order is the one in that cell whose pair correlations are nearest to a random alloy's. The learned potential PET-MAD searched for distortions from 34 shaken starts, and PBEsol relaxed its lowest 2 minima and went on from the lowest. Each functional relaxed the atoms and the lattice itself, and went on downhill wherever a vibration at Γ was unstable, alone or with a strain, whose stiffness was taken from the learned potential. So only distortions with this cell's period were tried. Force constants are by central differences: along all 117 directions in PBEsol, and along the soft and polar ones (19 in r²SCAN+rVV10 and 28 in the LDA) in the others, with PBEsol's between the rest. Optical permittivities and Born charges are by perturbation theory, which VASP doesn't have for meta-GGAs. So each permittivity that is labelled r²SCAN+rVV10 has that functional's structure and forces, but PBEsol's optical part and Born charges on that structure. For fields of 1 MV/cm, the atoms are relaxed at fixed strain under the field's forces on their zero-field Born charges, with the symmetry that the field leaves. Gaps are on a finer mesh through Γ. A hybrid's is for the r²SCAN+rVV10 structure, as PBEsol's gap there plus the hybrid's change from it on a coarse mesh. The dielectric-dependent hybrid is PBE0 with its share of exact exchange set to 1 over PBEsol's mean optical permittivity there. In r²SCAN+rVV10 the force on an atom of Ga has a numerical ripple as it crosses the real-space grid. That was measured by sliding the whole crystal rigidly, at one k-point, and taken off the force constants, though some of it remains in the structure and in the values in a field. ", "definitions": "Permittivities are relative and at fixed strain, for one domain with classical ions at 0 K, and have no part from moving walls, hopping defects or carriers. a, b and c are the conventional axes of the ideal perovskite structure, as this cell deforms them. Where it shears them, values along a, b and c are along the three perpendicular directions that lie nearest to them. A mean is a third of the trace. A numerical range is for every force constant being 0.1 eV/Å² stiffer or softer, and a permittivity is given as over a value where a direction that carries a dipole is too flat to resolve. The permittivity between two fields is the change in electric displacement over the change in field, each applied to the relaxed cell. An axis's soft mode is the lowest transverse vibration that gives at least a tenth of the ions' permittivity along it, or else the one that gives most. Where several give about a tenth, a slight change in the forces can change which that is. A negative frequency is an imaginary one. A polar distortion is one that allows a polarisation which the ions on their ideal sites wouldn't, and may be only a dopant's off-centring. Shifts are from the nearest ideal sites, less the anions' mean shift. Their polarisation has no part from the electrons, and includes that of the atoms that move around a dopant or vacancy, which isn't ferroelectricity. Space groups hold within 0.012 Å, and coordinations are Hoppe's effective ones. A cell's framework is the bonds of the cations on Ti's sites, up to 1.3 times each one's mean length. The cell counts as its phase while it keeps most of the ideal framework's bonds, gains few others, and keeps roughly its shape, so it may be tilted, distorted, or rebuilt around a dopant.", "known_errors": ["Against measurements, where the first method is judged by marks that were set beforehand. In these checks alone, a cell with any polar distortion counts as having a 1/ε of 0, since none of the measured crystals is ferroelectric.", "1/ε of titanates and KTaO₃ at room temperature, in r²SCAN+rVV10, PBEsol and the LDA: 5 values are off by a mean 46%, 61% and 32%, or with signs −43%, −61% and −12% (mark 20%). That misses. Scored again afterwards, with each polar cell's own permittivity: 5 values are off by a mean 36%, 42% and 32%, or with signs −33%, −41% and −12%.", "1/ε of rutile, titanates and BaZrO₃ under 50 K, in r²SCAN+rVV10, PBEsol and the LDA: 6 values are off by a mean 32%, 49% and 31%, or with signs −27%, −49% and −2.7% (mark 20%). That misses.", "1/ε between undoped oxides or their axes, in r²SCAN+rVV10, PBEsol and the LDA: 20 changes are off by 23%, 24% and 26% of their mean size (mark 50%); the sign is right in 20, 20 and 20 of 20 (mark 80%). That passes. Scored again afterwards, with each polar cell's own permittivity: 20 changes are off by 24%, 26% and 26% of their mean size; the sign is right in 20, 19 and 20 of 20.", "1/ε with doping or alloying, in rutile, perovskites and MgO, where Al in rutile has only a sign, in r²SCAN+rVV10, PBEsol and the LDA: 7 changes are off by 132%, 122% and 136% of their mean size (mark 50%); the sign is right in 8, 5 and 7 of 10 (mark 80%). That misses. Scored again afterwards, with each polar cell's own permittivity: 7 changes are off by 62%, 72% and 63% of their mean size; the sign is right in 8, 6 and 7 of 10.", "Whether a crystal, alloy or strained film is ferroelectric when cold, in r²SCAN+rVV10, PBEsol and the LDA: it's right in 17, 15 and 17 of 19 (mark 80%). That passes.", "SrTiO₃'s permittivity between ±1 MV/cm at room temperature, from a fit that is probably extrapolated, and which of two directions in rutile a field lowers more, in r²SCAN+rVV10, PBEsol and the LDA: 1 value is off by 39%, 54% and 17%, or with signs 39%, 54% and 17% (mark 30%); the sign is right in 1, 1 and 1 of 1 (mark 100%). That misses.", "Undoped oxides' soft modes at room temperature, in r²SCAN+rVV10, PBEsol and the LDA: 11 values are off by a mean 17%, 27% and 15%, or with signs −14%, −27% and −9% (mark 15%). That misses.", "Undoped oxides' lattice constants at room temperature, in r²SCAN+rVV10, PBEsol and the LDA: 12 values are off by a mean 0.2%, 0.3% and 1.2%, or with signs −0.2%, −0.3% and −1.2% (mark 0.5%). That passes.", "Undoped oxides' optical permittivity, which for the first method is PBEsol's on its structure, in r²SCAN+rVV10, PBEsol and the LDA: 7 values are off by a mean 15%, 16% and 15%, or with signs 15%, 16% and 15% (mark 10%). That misses.", "Undoped oxides' gaps, mostly optical ones, in HSE06, the dielectric-dependent hybrid, r²SCAN+rVV10, PBEsol and the LDA: 18 values are off by a mean 8%, 6%, 29%, 42% and 40%, or with signs −2.6%, 3.0%, −29%, −42% and −40% (mark 10%); 11 changes are off by 38%, 20%, 38%, 48% and 43% of their mean size (mark 50%); the sign is right in 10, 11, 10, 9 and 10 of 11 (mark 80%). That passes.", "Undoped SrTiO₃ is slightly ferroelectric here in r²SCAN+rVV10 and PBEsol, but not in the LDA, so a change that undoes this can raise its permittivity. The real crystal isn't polar even when cold, because of its ions' quantum motion, which is left out here.", "A ferroelectric cell's permittivity is that of one frozen domain. So a dopant or strain that makes it more polar can lower it here, and yet raise it at room temperature, by bringing the Curie point nearer. No such permittivity has a check against measurements.", "A finer k-mesh moved a soft mode's force constant by up to 0.1 eV/Å² in rutile, anatase and SrTiO₃, which is about 3% of a permittivity of 100, and 30% of one of 1,000. Equivalent axes can differ by as much. Four cases were repeated whole on finer meshes, which moved their gaps by under 1%.", "In the first 63 repeats in Quantum ESPRESSO, with other potentials, PBEsol's 1/ε differed by a median 3%. Soft crystals differed more: KTaO₃'s permittivity was about 330 here and 2,500 there, and BaO's 109 and 75.", "A doped cell is one arrangement, and not an average over them. So the arrangement, and the cell's shape, can decide the sign of a change, and of a trend with the share.", "The learned potential slightly favours polar forms. Of the first 135 cells that were searched again from another seed, two ended lower, by 1 and 4 meV per formula unit. "], "doubts": ["Some of these results are doubtful; see the notes after them."], "static_permittivity_along_a_b_c": {"r²SCAN+rVV10": [293, 362, 372], "PBEsol": [415, 294, 456], "LDA": [171, 261, 202]}, "mean_static_permittivity": {"r²SCAN+rVV10": 343, "PBEsol": 388, "LDA": 211}, "principal_static_permittivities": {"r²SCAN+rVV10": [243, 292, 493], "PBEsol": [198, 405, 560], "LDA": [170, 187, 276]}, "optical_permittivity_along_a_b_c": {"PBEsol on the r²SCAN+rVV10 structure": [5.97, 6.0, 6.01], "PBEsol": [5.96, 5.96, 6.0], "LDA": [5.97, 6.0, 6.05]}, "along c (the most polarisable axis in PBEsol)": {"static_permittivity's_numerical_range": {"r²SCAN+rVV10": [298, "no upper bound"], "PBEsol": [330, "no upper bound"], "LDA": [183, 236]}, "permittivity_between_fields_of_±1_MV_per_cm": {"r²SCAN+rVV10": 183, "PBEsol": 209, "LDA": 144}, "polarisation_gained_in_each_field_uC_per_cm2": {"r²SCAN+rVV10": [20.19, 12.07], "PBEsol": [22.75, 14.02], "LDA": [13.38, 11.89]}, "energy_stored_in_each_field_J_per_cm3": {"r²SCAN+rVV10": [6.49, 4.65], "PBEsol": [6.7, 5.04], "LDA": [5.85, 5.23]}}, "soft_mode_along_a_b_c_per_cm": {"r²SCAN+rVV10": [75, 38, 38], "PBEsol": [63, 35, 35], "LDA": [89, 78, 78]}, "its_share_of_the_ions'_permittivity": {"r²SCAN+rVV10": [0.12, 0.17, 0.2], "PBEsol": [0.31, 0.22, 0.37], "LDA": [0.12, 0.73, 0.2]}, "the_cell's_lowest_and_highest_optical_vibration_per_cm": {"PBEsol": [32, 810]}, "gap_eV": {"r²SCAN+rVV10": 2.41, "PBEsol": 2.06, "LDA": 2.03, "HSE06": 3.54, "dielectric-dependent hybrid": 3.53}, "dielectric-dependent_hybrid's_share_of_exact_exchange": 0.167, "space_group": {"r²SCAN+rVV10": "P1, with a polar distortion", "PBEsol": "P1, with a polar distortion", "LDA": "P1, with a polar distortion"}, "a_b_c_A": {"r²SCAN+rVV10": [3.886, 3.896, 3.9], "PBEsol": [3.876, 3.886, 3.901], "LDA": [3.839, 3.842, 3.875]}, "angles_deg": {"r²SCAN+rVV10": [89.8, 90.0, 90.0], "PBEsol": [89.8, 90.0, 90.0], "LDA": [89.8, 90.0, 90.0]}, "volume_per_formula_unit_A3": {"r²SCAN+rVV10": 59.04, "PBEsol": 58.77, "LDA": 57.16}, "mean_polar_shift_of_Ti_along_a_b_c_A": {"r²SCAN+rVV10": [0.004, -0.014, -0.014], "PBEsol": [0.007, -0.026, -0.018], "LDA": [0.002, -0.004, -0.004]}, "polarisation_of_the_ions'_shifts_by_formal_charges_uC_per_cm2": {"r²SCAN+rVV10": 3.3, "PBEsol": 4.9, "LDA": 1.3}, "mean_angle_at_the_anions_that_join_octahedra_deg": {"r²SCAN+rVV10": 170.6, "PBEsol": 168.9, "LDA": 169.1}, "what_explains_them_in_r²SCAN+rVV10": {"by_element": {"Sr": {"mean_bond_A": 2.732, "shortest_bond_A": 2.57, "coordination": 11.3, "largest_shift_A": 0.06, "mean_PBEsol_born_charge_along_a_b_c_e": [2.55, 2.57, 2.58]}, "La": {"mean_bond_A": 2.671, "shortest_bond_A": 2.543, "coordination": 11.0, "largest_shift_A": 0.08, "mean_PBEsol_born_charge_along_a_b_c_e": [4.06, 4.22, 4.27]}, "Ti": {"mean_bond_A": 1.949, "shortest_bond_A": 1.907, "coordination": 6.0, "largest_shift_A": 0.04, "mean_PBEsol_born_charge_along_a_b_c_e": [6.85, 6.89, 6.9]}, "Ga": {"mean_bond_A": 1.977, "shortest_bond_A": 1.969, "coordination": 6.0, "largest_shift_A": 0.02, "mean_PBEsol_born_charge_along_a_b_c_e": [4.24, 4.18, 4.18]}, "O": {"largest_shift_A": 0.29, "mean_PBEsol_born_charge_along_a_b_c_e": [-3.09, -3.11, -3.12]}}, "framework's_bonds": {"ideal": 48, "lost": 0, "new": 0}, "valence_edge": {"over_the_mean_potential_at_the_oxygen_cores_eV": 122.17, "elements'_shares": {"O": 0.97}}, "conduction_edge": {"over_the_mean_potential_at_the_oxygen_cores_eV": 124.58, "elements'_shares": {"Ti": 0.94}}}, "changes": {"from": "perovskite SrTiO₃, stress-free", "1000 over the mean static permittivity": {"r²SCAN+rVV10": 1.4, "PBEsol": -0.5, "LDA": 3.2, "methods_agree_on_the_sign": "no"}, "the permittivity between fields of ±1 MV/cm along the most polarisable axis": {"r²SCAN+rVV10": -56.0, "PBEsol": -58.0, "LDA": -51.0, "methods_agree_on_the_sign": "yes"}, "the gap, in eV": {"r²SCAN+rVV10": 0.03, "PBEsol": -0.06, "LDA": 0.05, "HSE06": 0.05, "dielectric-dependent hybrid": 0.11, "methods_agree_on_the_sign": "no"}}, "r²SCAN+rVV10_structure": {"cell_A": [[7.771, -0.002, 0.002], [-0.002, 7.793, 0.012], [0.002, 0.012, 7.799]], "fractional_positions": {"Sr": "0.0029 0.9970 0.0020; 0.0030 0.5037 0.0048; 0.0024 0.5017 0.4975; 0.4971 0.9965 0.0002; 0.4981 0.9961 0.4954; 0.4977 0.5040 0.0037; 0.4969 0.5012 0.4962", "La": "0.0049 0.9937 0.4941", "Ti": "0.2514 0.2518 0.2479; 0.2520 0.2494 0.7495; 0.2512 0.7478 0.7519; 0.7500 0.2502 0.2466; 0.7488 0.2477 0.7473; 0.7490 0.7483 0.2482; 0.7499 0.7466 0.7501", "Ga": "0.2508 0.7493 0.2493", "O": "0.2288 0.2506 0.9996; 0.9989 0.2592 0.2750; 0.2316 0.0031 0.2544; 0.2672 0.2467 0.5016; 0.9995 0.2232 0.7251; 0.2696 0.0016 0.7497; 0.2594 0.7494 0.9963; 0.9967 0.7397 0.2423; 0.2622 0.4963 0.2519; 0.2343 0.7569 0.5031; 0.9990 0.7777 0.7561; 0.2269 0.4996 0.7480; 0.7710 0.2464 0.0013; 0.5007 0.2349 0.2314; 0.7680 0.0014 0.2605; 0.7308 0.2537 0.5016; 0.4997 0.2721 0.7701; 0.7288 0.0016 0.7455; 0.7403 0.7558 0.9994; 0.5035 0.7632 0.2605; 0.7376 0.4993 0.2479; 0.7651 0.7518 0.5016; 0.5008 0.7292 0.7380; 0.7735 0.5013 0.7544"}}, "notes_on_the_results": {"doubts": ["In r²SCAN+rVV10 and PBEsol a vibration that carries a dipole is so soft that the static permittivity along c (the most polarisable axis in PBEsol) is uncertain by more than 20%.", "The functionals differ more than twofold on the polarisation of its ions' shifts, so their static permittivities are for different states.", "In r²SCAN+rVV10 and PBEsol a field of 1 MV/cm seems to switch the cell to another polarisation or form, which may even lie slightly lower, so the permittivity between the fields includes that jump, and may not be reversible.", "In r²SCAN+rVV10, PBEsol and the LDA the cell is polar, so its permittivity may be a frozen ferroelectric's, and far from that at room temperature.", "In r²SCAN+rVV10 a vibration is so flat that the space group, and the directions of any tilts or polarisation, aren't settled."]}, "run_times": ["a search with the learned potential PET-MAD, 3 runs (20 to 40 atoms): 95 to 355 s each on 16 vCPUs (AMD EPYC).", "PBEsol relaxation in VASP, 4 runs (40 atoms): 372 to 1,243 s each on 32 vCPUs (AMD EPYC, Intel Xeon).", "PBEsol forces on displaced atoms in VASP, 13 runs (40 atoms): 1,823 to 2,730 s each on 32 vCPUs (AMD EPYC, Intel Xeon).", "r²SCAN+rVV10 relaxation in VASP, 4 runs (40 atoms): 1,262 to 1,482 s each on 32 vCPUs (AMD EPYC, Intel Xeon).", "PBEsol permittivity and Born charges by perturbation theory in VASP, 2 runs (40 atoms): 2,148 to 2,895 s each on 32 vCPUs (AMD EPYC).", "r²SCAN+rVV10 forces on displaced atoms in VASP, 7 runs (40 atoms): 1,120 to 3,010 s each on 32 vCPUs (AMD EPYC, Intel Xeon).", "r²SCAN+rVV10 forces on a crystal that slides across the grid in VASP, 4 runs (20 to 40 atoms): 327 to 2,696 s each on 16 vCPUs (AMD EPYC, Intel Xeon).", "r²SCAN+rVV10 relaxation under constant forces in VASP, 7 runs (40 atoms): 863 to 1,731 s each on 32 vCPUs (AMD EPYC, Intel Xeon).", "r²SCAN+rVV10 levels on a fine mesh in VASP (40 atoms): 1,000 s on 32 vCPUs (AMD EPYC).", "PBEsol relaxation under constant forces in VASP, 3 runs (40 atoms): 365 to 1,250 s each on 32 vCPUs (AMD EPYC, Intel Xeon).", "PBEsol levels on a fine mesh in VASP, 2 runs (40 atoms): 939 to 959 s each on 32 vCPUs (AMD EPYC).", "LDA relaxation in VASP (40 atoms): 1,024 s on 32 vCPUs (AMD EPYC).", "LDA forces on displaced atoms in VASP, 4 runs (40 atoms): 1,195 to 1,922 s each on 32 vCPUs (AMD EPYC).", "LDA permittivity and Born charges by perturbation theory in VASP (40 atoms): 2,707 s on 32 vCPUs (Intel Xeon).", "LDA relaxation under constant forces in VASP, 2 runs (40 atoms): 658 to 870 s each on 32 vCPUs (AMD EPYC, Intel Xeon).", "LDA levels on a fine mesh in VASP (40 atoms): 630 s on 32 vCPUs (AMD EPYC).", "HSE06 single point in VASP, 3 runs (20 to 40 atoms): 371 to 1,189 s each on 32 vCPUs (AMD EPYC).", "dielectric-dependent hybrid single point in VASP (40 atoms): 1,037 s on 32 vCPUs (AMD EPYC).", "PBEsol relaxation in VASP, 5 runs (20 atoms): 125 to 456 s each on 16 vCPUs (AMD EPYC).", "PBEsol forces on displaced atoms in VASP, 4 runs (20 atoms): 699 to 1,289 s each on 16 vCPUs (AMD EPYC).", "r²SCAN+rVV10 relaxation in VASP, 3 runs (20 atoms): 293 to 1,291 s each on 16 vCPUs (AMD EPYC).", "PBEsol permittivity and Born charges by perturbation theory in VASP, 2 runs (20 atoms): 640 to 1,308 s each on 16 vCPUs (AMD EPYC).", "r²SCAN+rVV10 forces on displaced atoms in VASP, 6 runs (20 atoms): 593 to 1,835 s each on 16 vCPUs (AMD EPYC).", "LDA relaxation in VASP, 2 runs (20 atoms): 128 to 856 s each on 16 vCPUs (AMD EPYC).", "LDA forces on displaced atoms in VASP, 4 runs (20 atoms): 135 to 422 s each on 16 vCPUs (AMD EPYC, Intel Xeon).", "PBEsol levels on a fine mesh in VASP, 2 runs (20 atoms): 176 to 323 s each on 16 vCPUs (AMD EPYC)."]}